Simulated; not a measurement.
{"film": "amorphous In–Ga–Zn oxide (In:Ga:Zn = 3:2:1)", "defect": "one H in an oxygen vacancy", "series": "Single H atoms in oxygen vacancies in amorphous In–Ga–Zn oxide (In:Ga:Zn = 3:2:1), from site to site", "method": "Plane-wave PAW DFT in our DFT code, at the one k-point (¼, ¼, ¼) and at the film's own fixed lattice. r²SCAN found the structures, with the middle of a smooth cutoff at 330 eV in the searches and then at 540 eV. HSE06, DD-PBE0 and HISS are single points at those structures, at 510 eV. DD-PBE0 has 1/ε∞ = 0.267 of exact exchange, by the film's calculated ε∞, and HISS is a double range-separated hybrid. An even number of electrons was relaxed without spin, and then tested for a lower magnetic state in r²SCAN, but in the hybrids only at saddles with a narrow gap. \"HSE06, relaxed\" is no single point, but has each structure converged again in HSE06. At each charge DFT relaxed starting structures about the site, and for a full shell that stayed there a learned potential proposed more. The lowest form at the site was taken, which needn't be the lowest in the cell. Where hops were searched, it then settled, step by step, into any lower minimum that it reaches with its electrons kept, either over less than 0.2 eV or, if that minimum is no hop away, by a way no higher than its lowest hop. Values are for the settled form unless they say otherwise. Only forms with the H on metal were searched, and a hydroxyl beside trapped electrons may lie lower. Further electrons count as the defect's if a metal within 4.2 Å of the H has a good share of them, so their trap may be a new bond beside it. Some starts at −1 moved metals or an O by 1 to 3 Å to make room for one, and how fast such a form arises is unknown. The learned potential followed up only the first round of those starts, and only where that gave a new or lower form. A formation energy has the Fermi level at the conduction edge, counts O from ½O₂ and H from ½H₂ at rest, and has Kumagai and Oba's correction for a charge's images. A level (q/q′) is the Fermi level at which those charges tie. Levels are counted from the same method's conduction edge in the perfect cell, with its atoms at rest, so a negative one is in the gap and a positive one in the band. That edge is at Γ, from a 2×2×2 mesh. Electrons that spread over more than a quarter of the atoms are the band's, and give no value. Atoms' shares and charges, lengths and harmonic wavenumbers are r²SCAN's. A free energy adds the ideal gas and three modes for each atom that comes or goes, and no other change in the film's vibrations or edges. To see whether the glass itself had relaxed, each full shell's form was undone, with any missing O put back in the best of up to 25 holes. A form one hop away wasn't, and may include such a gain. It's the end of one of the lowest few hops, and others may end lower. In, Ga and Zn count as bonded to O within 2.65, 2.35 and 2.5 Å, and to H within 2.45, 2.2 and 2.25. A bond to O is broken or made if it passes that by 0.15 Å on both sides. Coordinates are in Å from the O, the vacant site, the H or the middle of two H.", "film's_making": "The film is modelled by 8 cubic, periodic and stoichiometric cells of 174 atoms, with no surface and no hydrogen of their own. A learned potential cooled each from a melt, at 10 K/ps from 1,900 to 700 K, at no pressure. r²SCAN relaxed the cells to zero pressure, though a cube keeps a shear stress of about 1 GPa, and aged them: it put a vacancy (neutral, and +2) or a proton at each O, or a hydride beside each metal atom, relaxed, undid that and relaxed again, and kept any form that was over 0.04 eV lower with no O–O or metal–metal bond. A wider search can still find lower ones. A sputtered or ALD film isn't made so, and its structure may differ.", "known_errors": "At 34 sites r²SCAN's search was repeated with twice the effort and another seed. Of their 60 forms, 49 kept their energy within 0.05 eV. Seven came out lower, by up to 0.4 eV (about 30% of r²SCAN's gap), and four higher, by up to 0.75. Forms in five compositions were relaxed again in cells eight times as large, in r²SCAN at the lower cutoff and with no new search. Some bare vacancies then gave their electrons to the band, and fell by 0.4 to 1.5 eV (30% of r²SCAN's gap or more), so the small cell can hold forms that a film wouldn't. They were all three neutral ones whose filled level lay within 0.3 eV of the conduction edge, three of 13 from there to 0.7, and seven of nine at +1 within 0.6, but none of 13 deeper forms. With electrons kept at the defect, 39 levels moved by 0.05 eV (root mean square; 4% of that gap), and 81 formation energies by 0.06, but 20 others, in which more than five atoms move over 0.5 Å, by 0.18 (15%). At the same structures, 16 r²SCAN levels differed in VASP by 0.04 eV, and 40 formation energies by 0.07 (root mean squares; 3 and 5% of the gap). From each method's conduction edge, 29 levels lay on average 0.57 eV higher in r²SCAN than in the RPA with G₀W₀'s edge, and 0.40 higher in HSE06 (19 and 14% of G₀W₀'s gap). DD-PBE0's and HISS's differed from the RPA's by 2 and 5% of it (root mean squares), though their gaps are 17% wider. Those tests were made before starts that rearrange the film were added at −1. With about twice the starts, that form's energy then stayed within 0.05 eV at 11 of 16 sites, fell at two, by up to 0.7 eV (about half of r²SCAN's gap), and rose at three, by up to 0.5. In cells eight times as large, 20 forms with two electrons trapped beside one H were relaxed again too. Five of the nine whose filled level lay over r²SCAN's conduction edge or within 0.3 eV of it gave them to the band, but none of 11 deeper ones. With their electrons kept, their levels moved by 0.05 eV (root mean square; 3% of r²SCAN's gap). ", "lab_check": "We found no measured thermodynamic level or formation energy of this defect in an amorphous film, so those and their trends with composition are unchecked. In crystalline ZnO, r²SCAN makes H on an O site a shallow donor, as is observed. Five of hydrogen's harmonic wavenumbers in crystalline ZnO and In₂O₃ were 5.3% from measured ones in r²SCAN (root mean square, with the stretches' anharmonicity taken out), which just misses our bar of 5%. This defect's two were 8% low and 5% high. HSE06's gap of amorphous InGaZnO₄ is 21% under measured ones, and DD-PBE0's and HISS's are 8 to 9% over.", "cell": {"atoms": "In36 Ga24 Zn12 O102", "side_Å": 13.08, "film's_density_g/cm³": 6.15}, "site": "cell 8, site 107 (InGaZn2), an O that was chosen at random, apart from its cell's others", "that_O_in_the_perfect_film": {"its_metals_(and_how_many_O_each_has)": "Ga at 1.87 Å (5 O), Zn at 2.04 Å (4 O), Zn at 2.09 Å (5 O), In at 2.10 Å (5 O)", "Bader_charge_e": -1.3, "electron's_potential_energy_over_the_mean_at_O_eV": -0.27, "atoms_within_3.5_Å_xyz": "O 0.00 0.00 0.00; Ga 0.45 -0.90 -1.58; Zn -1.04 -0.99 1.45; Zn 1.23 0.90 1.43; In -0.94 1.67 -0.86; O 0.08 0.78 -2.60; O 0.58 -2.60 -0.73; O -0.11 2.59 0.95; O 0.27 -0.26 2.74; O -1.31 -1.47 -2.22; O 2.88 -0.12 0.92; O -2.67 0.11 1.72; O 2.38 -0.74 -2.08; O -2.94 1.21 -1.10"}, "cell's_gap_eV": {"r²SCAN": 1.42, "HSE06": 2.54, "DD-PBE0": 3.39, "HISS": 3.45, "HSE06, relaxed": 2.6}, "calculated_static_permittivity_in_the_correction": 14.0, "charges": [{"charge": "+1", "starting_structures": "28", "hydrogen_is": "H on metal", "hydrogen": [{"nearest_O_Å": 2.712, "its_metals": "Zn at 1.85 Å (3 O), In at 1.90 Å (4 O)", "Bader_charge_e": -0.47}], "from_the_chosen_site_Å": 0.33, "film's_change": {"furthest_move": "In by 1.23 Å", "move_over_0.5_Å": "1 In, 1 Ga and 2 O", "bonds_broken": "2 In–O", "bonds_made": "2 In–O and 1 Ga–O"}, "atoms_within_3.5_Å_xyz": "H 0.00 0.00 0.00; Zn -0.75 -0.90 1.43; In -0.55 1.60 -0.88; Zn 1.63 1.05 1.51; Ga 0.89 -1.06 -2.28; O 0.28 2.54 0.92; O 0.60 -0.18 2.64; O 0.88 -2.40 -0.95; O 0.41 0.78 -2.61; O -2.37 0.19 1.71; O -1.14 -1.43 -2.45; O -2.58 1.28 -1.12; O -1.75 -2.51 0.94; O 3.18 0.02 0.87; In -1.20 -3.07 -1.05", "H's_wavenumbers_cm⁻¹": [1304, 868, 621], "formation_energy_eV": {"r²SCAN": 3.25, "HSE06": 3.32, "DD-PBE0": 3.71, "HISS": 4.0, "HSE06, relaxed": 3.36}, "of_which_the_images'_correction_in_r²SCAN_eV": 0.08, "to_add_for_a_free_energy_eV": {"for its O, against 0.2 bar of O₂": {"100 °C": -0.4}, "for its H, against 0.05 bar of H₂": {"100 °C": 0.29}, "note": "Those two gases can't be in equilibrium together. In H₂, water sets a far lower potential for O, which wasn't calculated."}}, {"charge": "0", "starting_structures": "4, of which 3 gave electrons to the conduction band", "hydrogen_is": "H on metal", "hydrogen": [{"nearest_O_Å": 2.553, "its_metals": "Zn at 1.74 Å (4 O), Zn at 1.80 Å (4 O)", "Bader_charge_e": -0.44}], "trapped_electrons": {"of_the_highest_filled_level": "In with 4 O has 17% (and gains 0.36 e), Ga with 4 O has 15% (and gains 0.29 e)", "closest_of_those_metals": "In–Ga at 2.94 Å, against 3.01 in the perfect film"}, "from_the_chosen_site_Å": 2.78, "film's_change": {"furthest_move": "O by 0.67 Å", "move_over_0.5_Å": "1 O", "bonds_made": "1 In–O"}, "trapped_electrons'_Kohn–Sham_level_eV": {"r²SCAN": -0.25, "HSE06": -0.8, "DD-PBE0": -1.59, "HISS": -1.35, "HSE06, relaxed": -0.77}, "formation_energy_eV": {"r²SCAN": 5.38, "HSE06": 5.36, "DD-PBE0": 5.41, "HISS": 5.87, "HSE06, relaxed": 5.35}}, {"charge": "−1", "starting_structures": "64, of which 44 gave electrons to the conduction band, 3 went to another place or bonding and 1 trapped their charge elsewhere in the film", "hydrogen_is": "H on metal", "hydrogen": [{"nearest_O_Å": 2.549, "its_metals": "Zn at 1.71 Å (4 O), Zn at 1.76 Å (4 O)", "Bader_charge_e": -0.47}], "trapped_electrons": {"of_the_highest_filled_level": "Ga with 4 O has 15% (and gains 0.61 e), In with 4 O has 12% (and gains 0.53 e), Zn with 4 O has 5% (and gains 0.07 e)", "closest_of_those_metals": "Ga–In at 2.64 Å, against 3.01 in the perfect film"}, "from_the_chosen_site_Å": 2.92, "film's_change": {"furthest_move": "O by 0.67 Å", "move_over_0.5_Å": "1 O", "bonds_made": "1 In–O"}, "atoms_within_3.5_Å_xyz": "H 0.00 0.00 0.00; Zn 1.01 1.26 -0.57; Zn -0.80 -0.75 1.38; O 0.57 -2.21 1.14; O 0.02 1.14 -2.37; O 0.01 2.68 0.54; O -2.42 0.78 1.07; O -0.10 0.44 2.82; O 2.82 0.96 0.22; Zn -1.84 2.43 -0.13; Ga 0.19 2.14 2.28; Ga 1.23 -2.88 -0.44; In -3.08 -0.35 -0.70; O 0.10 -2.59 -1.96; In 0.18 -0.78 -3.22; Ga -1.85 -2.60 -1.31", "H's_wavenumbers_cm⁻¹": [1463, 768, 664], "trapped_electrons'_Kohn–Sham_level_eV": {"r²SCAN": -0.29, "HSE06": -0.92, "DD-PBE0": -1.7, "HISS": -1.45, "HSE06, relaxed": -1.0}, "formation_energy_eV": {"r²SCAN": 5.43, "HSE06": 5.15, "DD-PBE0": 4.82, "HISS": 5.27, "HSE06, relaxed": 5.09}, "of_which_the_images'_correction_in_r²SCAN_eV": 0.11, "to_add_for_a_free_energy_eV": {"for its O, against 0.2 bar of O₂": {"100 °C": -0.4}, "for its H, against 0.05 bar of H₂": {"100 °C": 0.29}, "note": "Those two gases can't be in equilibrium together. In H₂, water sets a far lower potential for O, which wasn't calculated."}}], "level_(+1/−1)_from_the_conduction_edge_eV": {"r²SCAN": 1.09, "HSE06": 0.91, "DD-PBE0": 0.55, "HISS": 0.64, "HSE06, relaxed": 0.86}, "stable_charge_at_the_conduction_edge,_before_any_hop": {"r²SCAN": "+1", "HSE06": "+1", "DD-PBE0": "+1", "HISS": "+1", "HSE06, relaxed": "+1"}, "those_methods_agree_on_it": true, "formation_energy_of_this_site's_vacancy_with_no_H,_before_any_settling_elsewhere,_by_charge_eV": {"+2": {"r²SCAN": 3.61, "HSE06": 3.84, "DD-PBE0": 4.62, "HISS": 4.98, "HSE06, relaxed": 3.9}, "0": {"r²SCAN": 4.02, "HSE06": 3.88, "DD-PBE0": 3.95, "HISS": 4.44, "HSE06, relaxed": 3.89}}, "energy_of_filling_it_from_H₂,_for_each_H,_with_electrons_at_the_conduction_edge_eV": {"from charge 0 to +1": {"r²SCAN": -0.76, "HSE06": -0.56, "DD-PBE0": -0.24, "HISS": -0.44, "HSE06, relaxed": -0.52}, "from charge +2 to +1": {"r²SCAN": -0.35, "HSE06": -0.52, "DD-PBE0": -0.91, "HISS": -0.98, "HSE06, relaxed": -0.54}}, "notes": ["At charge +1, the film doesn't go back once the defect is undone, but in r²SCAN stays 0.23 eV over where it began.", "At charge 0, in r²SCAN, the highest filled level lies over the conduction edge or within 0.6 eV of it, so in a larger cell the band may take its electrons.", "At charge −1, in r²SCAN, the highest filled level lies over the conduction edge or within 0.3 eV of it, so in a larger cell the band may take its electrons."], "note_on_the_runs": "A run of rough relaxations has up to four, with the time of all and the steps of the longest.", "run_times": ["rough r²SCAN relaxations of a search, in our DFT code, 47 runs (174 atoms): 98 to 3,758 s each on 4 vCPUs (AMD EPYC, Intel Xeon).", "relaxations with a learned potential, and not DFT, 2 runs (174 atoms): 6 to 7 s each on one shared H100.", "r²SCAN relaxation and single point, in our DFT code, 5 runs (174 atoms): 198 to 1,353 s each on 8 vCPUs (AMD EPYC, Intel Xeon).", "single points in HSE06, DD-PBE0, HISS, with the search for lower states, in our DFT code, 4 runs (174 atoms): 42 to 145 s each on one H100.", "HSE06 relaxation and single point, in our DFT code, 4 runs (174 atoms): 23 to 65 s each on one H100.", "r²SCAN force constants by finite differences, in our DFT code, 3 runs (174 atoms): 263 to 313 s each on 8 vCPUs (AMD EPYC, Intel Xeon).", "the molecule O₂ in each method, in our DFT code (2 atoms): 291 s on 8 vCPUs (AMD EPYC).", "the molecule H₂ in each method, in our DFT code (2 atoms): 179 s on 8 vCPUs (AMD EPYC).", "single points in r²SCAN, HSE06, DD-PBE0, HISS, with the search for lower states, in our DFT code (174 atoms): 135 s on one H100.", "single points in HSE06, with the search for lower states, in our DFT code (174 atoms): 41 s on one H100."]}